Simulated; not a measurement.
{"formula": "Ta3Ga2", "space_group": "P4/mbm", "property": "relaxed structure and formation energy", "method": {"name": "r²SCAN", "program": "dft", "known_error": "On alloys and other crystals with few anions or none in our tests, it missed measured formation enthalpies by 0.05 eV per atom and volumes by 1.5% on average."}, "notes": ["A learned potential took the relaxation's first steps, and DFT finished it. No distortion of lower symmetry was looked for, except any that an order of spins or orbitals brings, so the crystal may be unstable against one.", "The values with spin–orbit coupling rest on a further run, with no atom moved. All the others leave it out.", "The hull is built from a list of measured and predicted phases of these elements, in the same method. Most of those were relaxed by a learned potential and then loosely by DFT, which in a few left the potential's cell as it was.", "In our tests the cohesive energies of 22 transition metals missed by 0.4 eV per atom on average, and a compound carries its elements' errors in proportion.", "The states at the Fermi level are averaged over about 0.1 eV.", "A label such as Ta1 counts that element's sites, in the structure's order.", "The formation energy is relative to bcc Ta and α-Ga.", "Our list of phases has no other structure of this formula, so none was compared."], "values": {"formation_energy_eV_per_atom": -0.364, "energy_above_hull_meV_per_atom": 0, "cohesive_energy_eV_per_atom": 6.27, "band_gap_eV": 0.0, "states_at_fermi_level_per_eV_per_atom": 0.29, "unenhanced_sommerfeld_coefficient_mJ_per_K2_per_mol_of_atoms": 0.69, "density_g_per_cm3": 13.8, "volume_Å3_per_atom": 16.42, "magnetic_order": "none", "formation_energy_with_spin_orbit_eV_per_atom": -0.372, "band_gap_with_spin_orbit_eV": 0.0, "states_at_fermi_level_with_spin_orbit_per_eV_per_atom": 0.31, "dimensions_of_bonding": 3, "is_polar": false, "nearest_neighbours_Å": {"Ga–Ga": 2.44, "Ta–Ga": 2.6}, "neighbours": {"Ta1": "4 Ga at 2.71 Å and 10 Ta (8 at 3.07 and 2 at 3.50 Å)", "Ta2": "6 Ga (2 at 2.60 and 4 at 2.72 Å) and 11 Ta at 3.07 to 3.58 Å", "Ga": "1 Ga at 2.44 Å and 8 Ta (2 at 2.60, 2 at 2.71 and 4 at 2.72 Å)"}, "lowest_mixture_of_other_formulas": [{"formula": "Ta5Ga3", "space_group": "I4/mcm", "share_of_atoms": 0.64, "formation_energy_eV_per_atom": -0.329, "structure_is_from": "the Materials Project"}, {"formula": "Ta5Ga4", "space_group": "P6_3/mcm", "share_of_atoms": 0.36, "formation_energy_eV_per_atom": -0.312, "structure_is_by_analogy": true}], "energy_above_that_mixture_meV_per_atom": -41}, "structure": {"cell": {"a": 6.854, "c": 3.495}, "sites": [["Ta", "2a", 0, 0, 0], ["Ta", "4h", 0.1753, 0.6753, 0.5], ["Ga", "4g", 0.3744, 0.8744, 0]], "relaxed_in": "r²SCAN", "before_relaxation": {"source": "a calculated one from the Materials Project", "space_group": "P4/mbm", "cell": {"a": 6.859, "c": 3.497}, "sites": [["Ta", "2a", 0, 0, 0], ["Ta", "4h", 0.1756, 0.6756, 0.5], ["Ga", "4g", 0.3744, 0.8744, 0]]}}, "notes_on_the_results": {"notes": ["The relaxed crystal is itself among the listed phases, one from the Materials Project, and the Materials Project or the COD lists a sample in its space group.", "No lower state came from starting with parallel spins."]}, "run_times": {"relaxation_and_ground_state": ["r²SCAN single point, 5 runs (10 atoms): from 4 s (192 k-points, light settings) to 26 s (192 k-points, spin-polarised, light settings) on 4 vCPUs (AMD EPYC), summing to 68 s.", "r²SCAN relaxation (10 atoms, 224 k-points, 5 steps): 40 s on 4 vCPUs (AMD EPYC).", "r²SCAN single point with band energies (10 atoms, 252 k-points, bands at 148 k-points): 5 s on 16 vCPUs (AMD EPYC).", "r²SCAN single point with density of states (10 atoms, 108 k-points, 864-point k-mesh for the density of states): 12 s on 4 vCPUs (AMD EPYC).", "r²SCAN+SOC single point with density of states (10 atoms, 108 k-points, 864-point k-mesh for the density of states): 1.7 min on 16 vCPUs (AMD EPYC).", "Together these used 36 vCPU-minutes."]}}